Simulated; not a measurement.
{"formula": "BP", "space_group": "P6_3mc", "property": "point defect", "of": {"defect": "interstitial Cu"}, "method": {"name": "HSE06 supercell at one k-point, with the atoms held where r²SCAN left them after a search in PBEsol, and corrected for its size", "program": "VASP 6.6.1, with our DFT code for the band gap and the permittivities, and pydefect 0.10.1 for the correction", "known_error": "This sort of defect wasn't checked systematically, but donors' levels deeper than 0.1 eV were 0.3 eV from measured ones on average, and anion vacancies' 0.5 eV."}, "notes": ["Charges from +3 to −1 were calculated, in a supercell of 72 atoms whose images lie 9.6 Å apart. There, at one mean-value k-point, away from Γ, VASP relaxed 13 defect structures with PBEsol, and then, with r²SCAN, the best at each charge that the defect held. A relaxation stops, often at its first step in the second functional, once it is predicted to gain under 4 meV more in the first or 8 meV in the second, and that gain is counted. One that runs out of steps may have up to 50 meV left. The size correction (after Kumagai and Oba) uses a static permittivity of 8.6 to 9.1 by axis.", "Where Cu has a partly filled d or f shell, its levels are less sure, since its structures and spins are r²SCAN's, and a hybrid too can misplace such a shell.", "Only the nearest neighbours are listed, so longer bonds may be left out.", "A shallow level's depth isn't the hybrid's own, since the model takes its mass and permittivity from the study in r²SCAN.", "The remaining notes are on the crystal's structure and ground state.", "A real form can lie above another if it is made at high pressure or temperature. DFT can also misrank two forms, as r²SCAN puts rutile above anatase, and hcp Co above bcc.", "The gap in r²SCAN is typically 20 to 30% too narrow, by our tests."], "values": {"host_band_gap_eV": 1.71, "stable_charges": [1, 0], "transition_levels": [{"charges": "+1/0", "above_valence_band_eV": 1.65, "below_conduction_band_eV": 0.06, "kind": "shallow donor"}]}, "structure": {"cell": {"a": 3.191, "c": 5.295}, "sites": [["B", "2b", "1/3", "2/3", 0], ["P", "2b", "1/3", "2/3", 0.3742]], "relaxed_in": "r²SCAN", "starting_structure": "a calculated one from the Materials Project"}, "ground_state": {"method": "r²SCAN", "program": "our DFT code", "energy_above_hull_meV_per_atom": 14, "magnetic_order": "none"}, "notes_on_the_results": {"notes": ["VASP then ran HSE06 on two of the defect's structures and on the perfect cell, with the atoms held. Those are the states that were stable in r²SCAN or might become so, and the hybrid hasn't tested any other charge. The valence-band top is the perfect cell's highest level, moved by r²SCAN's step from its k-point to the true top, and the gap of 1.7 eV is HSE06's by our DFT code.", "As the Fermi level rises through the gap, the defect's charge goes from +1 to 0. (+1/0) is shallow: no deeper state of its electron was found, and a hydrogen-like model with a calculated band mass of 0.34 free-electron masses binds it by roughly 0.06 eV. No negative state was found to be stable in the gap.", "Counting from the valence-band top, the study from r²SCAN's energies, in the same gap, has (+1/0) shallow, about 0.06 eV from the conduction-band bottom by a hydrogen-like model.", "At a charge of +1, it has 3 B at 2.06 Å and 6 P at 2.30 to 2.40 Å.", "The remaining notes are on the crystal's structure and ground state.", "The crystal lies 14 meV per atom above another structure of this formula, a measured one (COD 9008835) in space group F-43m."]}, "run_times": {"this_property": ["Our DFT code, r²SCAN single point (4 atoms, 245 k-points): 3 s on 4 vCPUs (Intel Xeon 6975P-C).", "Our DFT code, HSE06 single point with band energies (4 atoms, 405 k-points, bands at 1 k-point): 20 s on 16 vCPUs (Intel Xeon).", "Our DFT code, r²SCAN single point with band energies (4 atoms, 486 k-points, bands at 4 k-points): 3 s on 4 vCPUs (Intel Xeon 6975P-C).", "Our DFT code, r²SCAN DFPT Γ-point phonons, permittivity and Born charges with their ground state (4 atoms, 405 k-points, further k-points of its own for the field's response): 23 s on 4 vCPUs (Intel Xeon).", "pydefect, finite-size charge corrections, 14 runs: 2 to 3 s each on 4 vCPUs (AMD EPYC), summing to 35 s.", "Its runs, timed or not, include those on the perfect crystal, and the semilocal search for the defect's structures."]}}